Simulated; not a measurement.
{"material": "amorphous Si₂Ta₂O₉ on 4H-SiC", "family": "amorphous insulators on GaN and silicon carbide", "design": {"channel": "4H-SiC", "host": "Ta", "guest": "Si", "share": 0.5, "nitrogen": 0}, "what": "one periodic stack of amorphous Si₂Ta₂O₉ and 4H-SiC(0001), with two interfaces", "formula": "Ta16C120H24O84Si136", "method": "Quenched from the melt with the learned potential PET-MAD, and partly relaxed in r²SCAN with the channel's inner planes held. The barriers use this stack's line-up, HSE06 edges for the channel, and dielectric-dependent PBE0 edges for the vibrating glass. The channel is two mirrored halves, whose backs are capped with hydrogen and face each other across a gap.", "check_against_measurements": {"summary": "Barriers for holes were compared with 18 photoemission values from three groups, mostly of simple oxides on GaN. A change of insulator within one group's values was 0.63 eV off, against 1.03 eV for predicting no change, but among the metal oxides alone it was hardly better than predicting no change. Barriers for electrons failed the same check (1.6 eV off, no better than no change), and oxynitrides, the interface's own dipole and the other properties are unchecked.", "properties": {"barrier for holes": {"bar": "missed, with an error in a change of 0.63 eV, where 0.5 was allowed and predicting no change gives 1.03", "least_change_taken_as_resolved": "0.65 eV"}}, "failed": {"barrier for electrons": "an error in a change of 1.63 eV, against a bar of 0.50 and 1.60 for predicting no change"}}, "known_limit": "Against 12 measured cases on GaN and SiC, ten of this method's conduction edges were within about 0.8 eV, as often high as low. MgO's was about 3 eV too low, and that of an oxide of Al and Ti 1.5 eV too high. So a change in the barrier for electrons between insulators was no better than predicting none.", "caveats": ["By our own rule, a cell is partly crystallised if its cations' strongest Bragg peak is over half a perfect crystal's. Glassy ones have 0.15 to 0.4 of it, and some lie between.", "The hybrid's gaps of these glasses can miss those of real films by about 2 eV either way. Silica's is 9.9 eV against a measured 8.9 (Afanas'ev and Stesmans, 2000), and MgO's barriers on GaN are 2.3 eV for holes and 0.1 for electrons, against a measured 1.2 and 2.8 (Supardan and colleagues, 2019)."], "against_photoemission": "This very pair wasn't compared. In the check's SiO₂ on 4H-SiC, the insulator's conduction edge over the channel's valence edge is 0.13 eV above one group's measured value, and the barrier for holes is 0.88 eV above one group's measured value. This design may miss by another amount.", "quench_ps": 13.8, "partly_crystallised": false, "strongest_bragg_peak_of_the_cations": 0.384, "barriers_ev": {"electrons": 0.87, "holes": 2.75}, "r2scan_gap_at_one_k_point_ev": 1.654, "largest_force_left_ev_angstrom": 0.079, "structure_from_learned_potential": {"lattice_angstrom": [[9.228, 5.328, 0.0], [-9.228, 5.328, 0.0], [0.0, 0.0, 47.231]], "sites_fractional": [["Si", 0.9968, 0.4941, 0.5804], ["Si", 0.1714, 0.8429, 0.5827], ["Si", 0.9994, 0.0037, 0.5796], ["Si", 0.1653, 0.3377, 0.5804], ["Si", 0.3389, 0.6727, 0.5824], ["Si", 0.335, 0.1718, 0.5792], ["Si", 0.5032, 0.5047, 0.5798], ["Si", 0.6699, 0.8397, 0.5801], ["Si", 0.4968, 0.0055, 0.5821], ["Si", 0.6681, 0.3401, 0.5804], ["Si", 0.8353, 0.67, 0.5789], ["Si", 0.8376, 0.1711, 0.5794], ["C", 0.1675, 0.6701, 0.57], ["C", 0.3341, 0.0036, 0.5665], ["C", 0.1678, 0.1711, 0.5672], ["C", 0.3352, 0.5042, 0.568], ["C", 0.5018, 0.8404, 0.5679], ["C", 0.5013, 0.3374, 0.5663], ["C", 0.6683, 0.672, 0.5663], ["C", 0.8337, 0.0035, 0.566], ["C", 0.6667, 0.1703, 0.5688], ["C", 0.8349, 0.5025, 0.5663], ["C", 0.0035, 0.837, 0.5677], ["C", 0.0011, 0.3341, 0.565], ["Si", 0.1669, 0.6676, 0.5283], ["Si", 0.3334, 0.0, 0.527], ["Si", 0.1667, 0.1676, 0.5271], ["Si", 0.3335, 0.5009, 0.5275], ["Si", 0.5001, 0.8348, 0.5275], ["Si", 0.5003, 0.334, 0.5267], ["Si", 0.6667, 0.6676, 0.5267], ["Si", 0.8333, 0.0005, 0.5266], ["Si", 0.6662, 0.1671, 0.5276], ["Si", 0.8335, 0.5, 0.5268], ["Si", 0.0011, 0.8338, 0.5273], ["Si", 0.0002, 0.3332, 0.5263], ["C", 0.1667, 0.5, 0.5137], ["C", 0.3333, 0.8333, 0.5137], ["C", 0.1667, 1.0, 0.5137], ["C", 0.3333, 0.3333, 0.5137], ["C", 0.5, 0.6667, 0.5137], ["C", 0.5, 0.1667, 0.5137], ["C", 0.6667, 0.5, 0.5137], ["C", 0.8333, 0.8333, 0.5137], ["C", 0.6667, 1.0, 0.5137], ["C", 0.8333, 0.3333, 0.5137], ["C", 0.0, 0.6667, 0.5137], ["C", 0.0, 0.1667, 0.5137], ["Si", 0.1667, 0.5, 0.4736], ["Si", 0.3333, 0.8333, 0.4736], ["Si", 0.1667, 1.0, 0.4736], ["Si", 0.3333, 0.3333, 0.4736], ["Si", 0.5, 0.6667, 0.4736], ["Si", 0.5, 0.1667, 0.4736], ["Si", 0.6667, 0.5, 0.4736], ["Si", 0.8333, 0.8333, 0.4736], ["Si", 0.6667, 1.0, 0.4736], ["Si", 0.8333, 0.3333, 0.4736], ["Si", 0.0, 0.6667, 0.4736], ["Si", 0.0, 0.1667, 0.4736], ["C", 0.1667, 0.6667, 0.4602], ["C", 0.3333, 0.0, 0.4602], ["C", 0.1667, 0.1667, 0.4602], ["C", 0.3333, 0.5, 0.4602], ["C", 0.5, 0.8333, 0.4602], ["C", 0.5, 0.3333, 0.4602], ["C", 0.6667, 0.6667, 0.4602], ["C", 0.8333, 0.0, 0.4602], ["C", 0.6667, 0.1667, 0.4602], ["C", 0.8333, 0.5, 0.4602], ["C", 0.0, 0.8333, 0.4602], ["C", 0.0, 0.3333, 0.4602], ["Si", 0.1667, 0.6667, 0.4203], ["Si", 0.3333, 0.0, 0.4203], ["Si", 0.1667, 0.1667, 0.4203], ["Si", 0.3333, 0.5, 0.4203], ["Si", 0.5, 0.8333, 0.4203], ["Si", 0.5, 0.3333, 0.4203], ["Si", 0.6667, 0.6667, 0.4203], ["Si", 0.8333, 0.0, 0.4203], ["Si", 0.6667, 0.1667, 0.4203], ["Si", 0.8333, 0.5, 0.4203], ["Si", 0.0, 0.8333, 0.4203], ["Si", 0.0, 0.3333, 0.4203], ["C", 1.0, 0.5, 0.4071], ["C", 0.1667, 0.8333, 0.4071], ["C", 0.0, 0.0, 0.4071], ["C", 0.1667, 0.3333, 0.4071], ["C", 0.3333, 0.6667, 0.4071], ["C", 0.3333, 0.1667, 0.4071], ["C", 0.5, 0.5, 0.4071], ["C", 0.6667, 0.8333, 0.4071], ["C", 0.5, 1.0, 0.4071], ["C", 0.6667, 0.3333, 0.4071], ["C", 0.8333, 0.6667, 0.4071], ["C", 0.8333, 0.1667, 0.4071], ["Si", 1.0, 0.5, 0.367], ["Si", 0.1667, 0.8333, 0.367], ["Si", 0.0, 0.0, 0.367], ["Si", 0.1667, 0.3333, 0.367], ["Si", 0.3333, 0.6667, 0.367], ["Si", 0.3333, 0.1667, 0.367], ["Si", 0.5, 0.5, 0.367], ["Si", 0.6667, 0.8333, 0.367], ["Si", 0.5, 1.0, 0.367], ["Si", 0.6667, 0.3333, 0.367], ["Si", 0.8333, 0.6667, 0.367], ["Si", 0.8333, 0.1667, 0.367], ["C", 0.1667, 0.6667, 0.3536], ["C", 0.3333, 0.0, 0.3536], ["C", 0.1667, 0.1667, 0.3536], ["C", 0.3333, 0.5, 0.3536], ["C", 0.5, 0.8333, 0.3536], ["C", 0.5, 0.3333, 0.3536], ["C", 0.6667, 0.6667, 0.3536], ["C", 0.8333, 0.0, 0.3536], ["C", 0.6667, 0.1667, 0.3536], ["C", 0.8333, 0.5, 0.3536], ["C", 0.0, 0.8333, 0.3536], ["C", 0.0, 0.3333, 0.3536], ["H", 0.1667, 0.6667, 0.331], ["H", 0.3333, 0.0, 0.331], ["H", 0.1667, 0.1667, 0.331], ["H", 0.3333, 0.5, 0.331], ["H", 0.5, 0.8333, 0.331], ["H", 0.5, 0.3333, 0.331], ["H", 0.6667, 0.6667, 0.331], ["H", 0.8333, 0.0, 0.331], ["H", 0.6667, 0.1667, 0.331], ["H", 0.8333, 0.5, 0.331], ["H", 0.0, 0.8333, 0.331], ["H", 0.0, 0.3333, 0.331], ["Si", 0.0059, 0.5025, 0.0008], ["Si", 0.1567, 0.825, 0.9997], ["Si", 0.9969, 0.9997, 0.0006], ["Si", 0.1686, 0.3377, 0.007], ["Si", 0.3355, 0.6824, 0.9977], ["Si", 0.3357, 0.1711, 0.9986], ["Si", 0.5086, 0.5147, 0.9973], ["Si", 0.6696, 0.841, 0.0037], ["Si", 0.5036, 0.0032, 0.999], ["Si", 0.6758, 0.3391, 0.9975], ["Si", 0.8329, 0.6712, 0.001], ["Si", 0.8361, 0.172, 0.9979], ["C", 0.1685, 0.6685, 0.0142], ["C", 0.3307, 0.9995, 0.0109], ["C", 0.1683, 0.1691, 0.0129], ["C", 0.3361, 0.5082, 0.0106], ["C", 0.5002, 0.8381, 0.0143], ["C", 0.5049, 0.3404, 0.0103], ["C", 0.6689, 0.6712, 0.0146], ["C", 0.8378, 0.0093, 0.0141], ["C", 0.6694, 0.1707, 0.0122], ["C", 0.8375, 0.5046, 0.013], ["C", 0.9992, 0.8362, 0.0143], ["C", 0.0006, 0.3339, 0.0143], ["Si", 0.1673, 0.6675, 0.0534], ["Si", 0.333, 0.9997, 0.0523], ["Si", 0.1668, 0.1662, 0.0538], ["Si", 0.3347, 0.5027, 0.0531], ["Si", 0.4992, 0.8344, 0.0535], ["Si", 0.5019, 0.335, 0.0519], ["Si", 0.6671, 0.6666, 0.0538], ["Si", 0.8341, 0.0022, 0.0536], ["Si", 0.6671, 0.1671, 0.0525], ["Si", 0.8338, 0.5007, 0.053], ["Si", 0.9996, 0.8333, 0.0537], ["Si", 0.9991, 0.3328, 0.0542], ["C", 0.1667, 0.5, 0.0665], ["C", 0.3333, 0.8333, 0.0665], ["C", 0.1667, 1.0, 0.0665], ["C", 0.3333, 0.3333, 0.0665], ["C", 0.5, 0.6667, 0.0665], ["C", 0.5, 0.1667, 0.0665], ["C", 0.6667, 0.5, 0.0665], ["C", 0.8333, 0.8333, 0.0665], ["C", 0.6667, 1.0, 0.0665], ["C", 0.8333, 0.3333, 0.0665], ["C", 0.0, 0.6667, 0.0665], ["C", 0.0, 0.1667, 0.0665], ["Si", 0.1667, 0.5, 0.1066], ["Si", 0.3333, 0.8333, 0.1066], ["Si", 0.1667, 1.0, 0.1066], ["Si", 0.3333, 0.3333, 0.1066], ["Si", 0.5, 0.6667, 0.1066], ["Si", 0.5, 0.1667, 0.1066], ["Si", 0.6667, 0.5, 0.1066], ["Si", 0.8333, 0.8333, 0.1066], ["Si", 0.6667, 1.0, 0.1066], ["Si", 0.8333, 0.3333, 0.1066], ["Si", 0.0, 0.6667, 0.1066], ["Si", 0.0, 0.1667, 0.1066], ["C", 0.1667, 0.6667, 0.12], ["C", 0.3333, 0.0, 0.12], ["C", 0.1667, 0.1667, 0.12], ["C", 0.3333, 0.5, 0.12], ["C", 0.5, 0.8333, 0.12], ["C", 0.5, 0.3333, 0.12], ["C", 0.6667, 0.6667, 0.12], ["C", 0.8333, 0.0, 0.12], ["C", 0.6667, 0.1667, 0.12], ["C", 0.8333, 0.5, 0.12], ["C", 0.0, 0.8333, 0.12], ["C", 0.0, 0.3333, 0.12], ["Si", 0.1667, 0.6667, 0.1599], ["Si", 0.3333, 0.0, 0.1599], ["Si", 0.1667, 0.1667, 0.1599], ["Si", 0.3333, 0.5, 0.1599], ["Si", 0.5, 0.8333, 0.1599], ["Si", 0.5, 0.3333, 0.1599], ["Si", 0.6667, 0.6667, 0.1599], ["Si", 0.8333, 0.0, 0.1599], ["Si", 0.6667, 0.1667, 0.1599], ["Si", 0.8333, 0.5, 0.1599], ["Si", 0.0, 0.8333, 0.1599], ["Si", 0.0, 0.3333, 0.1599], ["C", 1.0, 0.5, 0.1731], ["C", 0.1667, 0.8333, 0.1731], ["C", 0.0, 0.0, 0.1731], ["C", 0.1667, 0.3333, 0.1731], ["C", 0.3333, 0.6667, 0.1731], ["C", 0.3333, 0.1667, 0.1731], ["C", 0.5, 0.5, 0.1731], ["C", 0.6667, 0.8333, 0.1731], ["C", 0.5, 1.0, 0.1731], ["C", 0.6667, 0.3333, 0.1731], ["C", 0.8333, 0.6667, 0.1731], ["C", 0.8333, 0.1667, 0.1731], ["Si", 1.0, 0.5, 0.2132], ["Si", 0.1667, 0.8333, 0.2132], ["Si", 0.0, 0.0, 0.2132], ["Si", 0.1667, 0.3333, 0.2132], ["Si", 0.3333, 0.6667, 0.2132], ["Si", 0.3333, 0.1667, 0.2132], ["Si", 0.5, 0.5, 0.2132], ["Si", 0.6667, 0.8333, 0.2132], ["Si", 0.5, 1.0, 0.2132], ["Si", 0.6667, 0.3333, 0.2132], ["Si", 0.8333, 0.6667, 0.2132], ["Si", 0.8333, 0.1667, 0.2132], ["C", 0.1667, 0.6667, 0.2266], ["C", 0.3333, 0.0, 0.2266], ["C", 0.1667, 0.1667, 0.2266], ["C", 0.3333, 0.5, 0.2266], ["C", 0.5, 0.8333, 0.2266], ["C", 0.5, 0.3333, 0.2266], ["C", 0.6667, 0.6667, 0.2266], ["C", 0.8333, 0.0, 0.2266], ["C", 0.6667, 0.1667, 0.2266], ["C", 0.8333, 0.5, 0.2266], ["C", 0.0, 0.8333, 0.2266], ["C", 0.0, 0.3333, 0.2266], ["H", 0.1667, 0.6667, 0.2492], ["H", 0.3333, 0.0, 0.2492], ["H", 0.1667, 0.1667, 0.2492], ["H", 0.3333, 0.5, 0.2492], ["H", 0.5, 0.8333, 0.2492], ["H", 0.5, 0.3333, 0.2492], ["H", 0.6667, 0.6667, 0.2492], ["H", 0.8333, 0.0, 0.2492], ["H", 0.6667, 0.1667, 0.2492], ["H", 0.8333, 0.5, 0.2492], ["H", 0.0, 0.8333, 0.2492], ["H", 0.0, 0.3333, 0.2492], ["O", 0.7617, 0.9078, 0.7654], ["O", 0.3402, 0.1661, 0.6138], ["O", 0.3071, 0.9854, 0.9282], ["Si", 0.9472, 0.6202, 0.7616], ["O", 0.5282, 0.1129, 0.8081], ["O", 0.8324, 0.6796, 0.9658], ["O", 0.3874, 0.8341, 0.6721], ["O", 0.1291, 0.1012, 0.9219], ["Si", 0.5252, 0.5571, 0.8854], ["O", 0.9981, 0.1843, 0.7629], ["Ta", 0.6474, 0.734, 0.9384], ["O", 0.8177, 0.9072, 0.9228], ["Si", 0.6908, 0.1905, 0.8219], ["O", 0.3211, 0.1773, 0.9647], ["Si", 0.3348, 0.0303, 0.631], ["O", 0.0121, 0.4819, 0.9675], ["Si", 0.2883, 0.5407, 0.8224], ["O", 0.052, 0.7857, 0.7513], ["O", 0.6358, 0.5942, 0.9109], ["Ta", 0.023, 0.514, 0.6922], ["O", 0.6839, 0.9682, 0.6602], ["O", 0.0297, 0.9713, 0.7833], ["O", 0.7439, 0.3645, 0.82], ["O", 0.2358, 0.4046, 0.7416], ["O", 0.5362, 0.9939, 0.9029], ["O", 0.3371, 0.7202, 0.9646], ["Ta", 0.2149, 0.557, 0.7542], ["O", 0.7952, 0.1478, 0.8043], ["O", 0.8181, 0.74, 0.7142], ["O", 0.2149, 0.6305, 0.7105], ["O", 0.3588, 0.512, 0.8959], ["O", 0.5207, 0.6667, 0.6671], ["Ta", 0.9092, 0.0567, 0.7944], ["Si", 0.137, 0.9555, 0.7619], ["Si", 0.6723, 0.5117, 0.6267], ["O", 0.9258, 0.6103, 0.7955], ["O", 0.2813, 0.3892, 0.8281], ["O", 0.7802, 0.5229, 0.7493], ["Si", 0.215, 0.218, 0.8332], ["O", 0.8181, 0.6516, 0.6133], ["O", 0.576, 0.6224, 0.7427], ["O", 0.2015, 0.22, 0.6952], ["O", 0.0457, 0.1427, 0.825], ["O", 0.5064, 0.4202, 0.8673], ["Ta", 0.3841, 0.8306, 0.7119], ["Ta", 0.0607, 0.212, 0.724], ["O", 0.1994, 0.5357, 0.7942], ["Si", 0.6179, 0.142, 0.8846], ["O", 0.5874, 0.6938, 0.8638], ["Ta", 0.3262, 0.1485, 0.7028], ["O", 0.2493, 0.7164, 0.9085], ["O", 0.9126, 0.5538, 0.9276], ["Si", 0.0052, 0.3262, 0.6319], ["Si", 0.4084, 0.2562, 0.879], ["O", 0.5128, 0.7673, 0.923], ["O", 0.6657, 0.3637, 0.615], ["Si", 0.407, 0.14, 0.7932], ["O", 0.6952, 0.1422, 0.8546], ["Si", 0.9703, 0.7006, 0.9452], ["O", 0.4823, 0.3185, 0.718], ["O", 0.7087, 0.3463, 0.9635], ["O", 0.1487, 0.3432, 0.6147], ["O", 0.2928, 0.9959, 0.7757], ["Ta", 0.5835, 0.4577, 0.7509], ["Ta", 0.8586, 0.0015, 0.6433], ["O", 0.5806, 0.881, 0.7159], ["O", 0.0516, 0.7109, 0.6782], ["O", 0.3663, 0.7466, 0.7515], ["O", 0.7743, 0.88, 0.8186], ["O", 0.8415, 0.4917, 0.697], ["O", 0.5084, 0.0007, 0.9645], ["O", 0.974, 0.4484, 0.6133], ["O", 0.9941, 0.9912, 0.9667], ["O", 0.2178, 0.5714, 0.851], ["Si", 0.981, 0.9615, 0.9325], ["O", 0.4917, 0.1705, 0.8719], ["O", 0.3997, 0.2611, 0.9131], ["O", 0.3588, 0.9891, 0.7172], ["O", 0.9807, 0.1903, 0.6558], ["O", 0.2471, 0.1913, 0.8656], ["O", 0.6478, 0.5445, 0.7948], ["O", 0.5293, 0.5612, 0.9643], ["O", 0.8867, 0.8599, 0.663], ["O", 0.457, 0.6535, 0.8146], ["O", 0.8915, 0.0251, 0.7159], ["O", 0.6782, 0.8546, 0.9703], ["O", 0.1116, 0.778, 0.9665], ["O", 0.1945, 0.8813, 0.6175], ["Ta", 0.8625, 0.3587, 0.9384], ["Ta", 0.8643, 0.6847, 0.6801], ["O", 0.7363, 0.2594, 0.9069], ["O", 0.8517, 0.1997, 0.9636], ["O", 0.4834, 0.2838, 0.7732], ["O", 0.774, 0.6208, 0.8394], ["O", 0.9832, 0.0011, 0.6134], ["Ta", 0.7283, 0.8472, 0.7293], ["Si", 0.287, 0.1256, 0.9319], ["Si", 0.7745, 0.5248, 0.8131], ["O", 0.8565, 0.1762, 0.6143], ["O", 0.0015, 0.8262, 0.9232], ["O", 0.6781, 0.8539, 0.6149], ["O", 0.5279, 0.509, 0.6143], ["O", 0.3388, 0.0804, 0.6644], ["O", 0.0245, 0.5322, 0.7503], ["Ta", 0.2043, 0.5454, 0.8916], ["O", 0.3677, 0.6894, 0.6162], ["O", 0.1758, 0.0692, 0.735], ["O", 0.3092, 0.1663, 0.8154], ["O", 0.0419, 0.406, 0.91], ["Ta", 0.6471, 0.693, 0.8262], ["Ta", 0.4077, 0.8767, 0.9327], ["Ta", 0.5082, 0.7952, 0.6467], ["O", 0.4728, 0.0112, 0.6176], ["O", 0.0494, 0.4446, 0.659], ["O", 0.9985, 0.3352, 0.711], ["O", 0.6981, 0.5407, 0.6599]]}, "structure_after_r2scan": {"lattice_angstrom": [[9.228, 5.328, 0.0], [-9.228, 5.328, 0.0], [0.0, 0.0, 47.231]], "sites_fractional": [["Si", 0.9965, 0.4905, 0.5805], ["Si", 0.1692, 0.8374, 0.582], ["Si", 0.9979, 0.9986, 0.5793], ["Si", 0.1639, 0.333, 0.5804], ["Si", 0.3378, 0.6682, 0.5821], ["Si", 0.3337, 0.1672, 0.5794], ["Si", 0.5018, 0.5001, 0.5796], ["Si", 0.6687, 0.835, 0.5798], ["Si", 0.4957, 0.0008, 0.5816], ["Si", 0.6669, 0.3355, 0.5799], ["Si", 0.8337, 0.6653, 0.5789], ["Si", 0.8353, 0.1666, 0.5792], ["C", 0.1667, 0.6661, 0.5699], ["C", 0.3329, 1.0, 0.5664], ["C", 0.1667, 0.167, 0.5674], ["C", 0.3339, 0.5, 0.5681], ["C", 0.5009, 0.8363, 0.5678], ["C", 0.4995, 0.333, 0.5663], ["C", 0.6672, 0.6681, 0.5663], ["C", 0.8326, 0.9999, 0.566], ["C", 0.6654, 0.1663, 0.5686], ["C", 0.8347, 0.499, 0.5663], ["C", 0.0016, 0.8325, 0.5675], ["C", 0.9999, 0.3305, 0.5651], ["Si", 0.1666, 0.6667, 0.5282], ["Si", 0.3332, 0.9995, 0.5269], ["Si", 0.1666, 0.167, 0.5272], ["Si", 0.3333, 0.4999, 0.5275], ["Si", 0.5, 0.8342, 0.5274], ["Si", 0.4998, 0.3332, 0.5267], ["Si", 0.6666, 0.667, 0.5267], ["Si", 0.8331, 1.0, 0.5266], ["Si", 0.666, 0.1664, 0.5275], ["Si", 0.8337, 0.4995, 0.5268], ["Si", 0.0006, 0.8329, 0.5272], ["Si", 1.0, 0.3326, 0.5263], ["C", 0.1667, 0.5, 0.5137], ["C", 0.3333, 0.8333, 0.5137], ["C", 0.1667, 1.0, 0.5137], ["C", 0.3333, 0.3333, 0.5137], ["C", 0.5, 0.6667, 0.5137], ["C", 0.5, 0.1667, 0.5137], ["C", 0.6667, 0.5, 0.5137], ["C", 0.8333, 0.8333, 0.5137], ["C", 0.6667, 1.0, 0.5137], ["C", 0.8333, 0.3333, 0.5137], ["C", 0.0, 0.6667, 0.5137], ["C", 0.0, 0.1667, 0.5137], ["Si", 0.1667, 0.5, 0.4736], ["Si", 0.3333, 0.8333, 0.4736], ["Si", 0.1667, 1.0, 0.4736], ["Si", 0.3333, 0.3333, 0.4736], ["Si", 0.5, 0.6667, 0.4736], ["Si", 0.5, 0.1667, 0.4736], ["Si", 0.6667, 0.5, 0.4736], ["Si", 0.8333, 0.8333, 0.4736], ["Si", 0.6667, 1.0, 0.4736], ["Si", 0.8333, 0.3333, 0.4736], ["Si", 0.0, 0.6667, 0.4736], ["Si", 0.0, 0.1667, 0.4736], ["C", 0.1667, 0.6667, 0.4602], ["C", 0.3333, 0.0, 0.4602], ["C", 0.1667, 0.1667, 0.4602], ["C", 0.3333, 0.5, 0.4602], ["C", 0.5, 0.8333, 0.4602], ["C", 0.5, 0.3333, 0.4602], ["C", 0.6667, 0.6667, 0.4602], ["C", 0.8333, 0.0, 0.4602], ["C", 0.6667, 0.1667, 0.4602], ["C", 0.8333, 0.5, 0.4602], ["C", 0.0, 0.8333, 0.4602], ["C", 0.0, 0.3333, 0.4602], ["Si", 0.1667, 0.6667, 0.4203], ["Si", 0.3333, 0.0, 0.4203], ["Si", 0.1667, 0.1667, 0.4203], ["Si", 0.3333, 0.5, 0.4203], ["Si", 0.5, 0.8333, 0.4203], ["Si", 0.5, 0.3333, 0.4203], ["Si", 0.6667, 0.6667, 0.4203], ["Si", 0.8333, 0.0, 0.4203], ["Si", 0.6667, 0.1667, 0.4203], ["Si", 0.8333, 0.5, 0.4203], ["Si", 0.0, 0.8333, 0.4203], ["Si", 0.0, 0.3333, 0.4203], ["C", 1.0, 0.5, 0.4071], ["C", 0.1667, 0.8333, 0.4071], ["C", 0.0, 0.0, 0.4071], ["C", 0.1667, 0.3333, 0.4071], ["C", 0.3333, 0.6667, 0.4071], ["C", 0.3333, 0.1667, 0.4071], ["C", 0.5, 0.5, 0.4071], ["C", 0.6667, 0.8333, 0.4071], ["C", 0.5, 1.0, 0.4071], ["C", 0.6667, 0.3333, 0.4071], ["C", 0.8333, 0.6667, 0.4071], ["C", 0.8333, 0.1667, 0.4071], ["Si", 1.0, 0.5, 0.367], ["Si", 0.1667, 0.8333, 0.367], ["Si", 0.0, 0.0, 0.367], ["Si", 0.1667, 0.3333, 0.367], ["Si", 0.3333, 0.6667, 0.367], ["Si", 0.3333, 0.1667, 0.367], ["Si", 0.5, 0.5, 0.367], ["Si", 0.6667, 0.8333, 0.367], ["Si", 0.5, 1.0, 0.367], ["Si", 0.6667, 0.3333, 0.367], ["Si", 0.8333, 0.6667, 0.367], ["Si", 0.8333, 0.1667, 0.367], ["C", 0.1667, 0.6667, 0.3536], ["C", 0.3333, 0.0, 0.3536], ["C", 0.1667, 0.1667, 0.3536], ["C", 0.3333, 0.5, 0.3536], ["C", 0.5, 0.8333, 0.3536], ["C", 0.5, 0.3333, 0.3536], ["C", 0.6667, 0.6667, 0.3536], ["C", 0.8333, 0.0, 0.3536], ["C", 0.6667, 0.1667, 0.3536], ["C", 0.8333, 0.5, 0.3536], ["C", 0.0, 0.8333, 0.3536], ["C", 0.0, 0.3333, 0.3536], ["H", 0.1667, 0.6667, 0.331], ["H", 0.3333, 0.0, 0.331], ["H", 0.1667, 0.1667, 0.331], ["H", 0.3333, 0.5, 0.331], ["H", 0.5, 0.8333, 0.331], ["H", 0.5, 0.3333, 0.331], ["H", 0.6667, 0.6667, 0.331], ["H", 0.8333, 0.0, 0.331], ["H", 0.6667, 0.1667, 0.331], ["H", 0.8333, 0.5, 0.331], ["H", 0.0, 0.8333, 0.331], ["H", 0.0, 0.3333, 0.331], ["Si", 0.0033, 0.4984, 0.0009], ["Si", 0.1544, 0.8208, 0.9997], ["Si", 0.9945, 0.9953, 0.0004], ["Si", 0.1664, 0.3341, 0.0067], ["Si", 0.333, 0.6768, 0.9982], ["Si", 0.3328, 0.1664, 0.9985], ["Si", 0.5056, 0.5095, 0.9978], ["Si", 0.6673, 0.8363, 0.0032], ["Si", 0.5009, 0.9986, 0.9987], ["Si", 0.6725, 0.3347, 0.9977], ["Si", 0.8308, 0.6668, 0.0012], ["Si", 0.834, 0.1678, 0.9983], ["C", 0.1663, 0.6648, 0.0142], ["C", 0.3288, 0.9959, 0.0108], ["C", 0.1659, 0.1653, 0.0127], ["C", 0.3342, 0.5043, 0.011], ["C", 0.499, 0.8346, 0.0141], ["C", 0.502, 0.3359, 0.0103], ["C", 0.6671, 0.6676, 0.0146], ["C", 0.8354, 0.0048, 0.0138], ["C", 0.6666, 0.1666, 0.0121], ["C", 0.8349, 0.5006, 0.013], ["C", 0.9974, 0.8327, 0.0142], ["C", 0.9989, 0.3306, 0.0143], ["Si", 0.1669, 0.6667, 0.0534], ["Si", 0.3326, 0.9988, 0.0522], ["Si", 0.1662, 0.1657, 0.0537], ["Si", 0.334, 0.5017, 0.0532], ["Si", 0.499, 0.8338, 0.0534], ["Si", 0.5014, 0.3341, 0.0519], ["Si", 0.667, 0.6661, 0.0537], ["Si", 0.8337, 0.0014, 0.0534], ["Si", 0.6665, 0.1661, 0.0524], ["Si", 0.8334, 0.5002, 0.053], ["Si", 0.9992, 0.8327, 0.0536], ["Si", 0.999, 0.3323, 0.0542], ["C", 0.1667, 0.5, 0.0665], ["C", 0.3333, 0.8333, 0.0665], ["C", 0.1667, 1.0, 0.0665], ["C", 0.3333, 0.3333, 0.0665], ["C", 0.5, 0.6667, 0.0665], ["C", 0.5, 0.1667, 0.0665], ["C", 0.6667, 0.5, 0.0665], ["C", 0.8333, 0.8333, 0.0665], ["C", 0.6667, 1.0, 0.0665], ["C", 0.8333, 0.3333, 0.0665], ["C", 0.0, 0.6667, 0.0665], ["C", 0.0, 0.1667, 0.0665], ["Si", 0.1667, 0.5, 0.1066], ["Si", 0.3333, 0.8333, 0.1066], ["Si", 0.1667, 1.0, 0.1066], ["Si", 0.3333, 0.3333, 0.1066], ["Si", 0.5, 0.6667, 0.1066], ["Si", 0.5, 0.1667, 0.1066], ["Si", 0.6667, 0.5, 0.1066], ["Si", 0.8333, 0.8333, 0.1066], ["Si", 0.6667, 1.0, 0.1066], ["Si", 0.8333, 0.3333, 0.1066], ["Si", 0.0, 0.6667, 0.1066], ["Si", 0.0, 0.1667, 0.1066], ["C", 0.1667, 0.6667, 0.12], ["C", 0.3333, 0.0, 0.12], ["C", 0.1667, 0.1667, 0.12], ["C", 0.3333, 0.5, 0.12], ["C", 0.5, 0.8333, 0.12], ["C", 0.5, 0.3333, 0.12], ["C", 0.6667, 0.6667, 0.12], ["C", 0.8333, 0.0, 0.12], ["C", 0.6667, 0.1667, 0.12], ["C", 0.8333, 0.5, 0.12], ["C", 0.0, 0.8333, 0.12], ["C", 0.0, 0.3333, 0.12], ["Si", 0.1667, 0.6667, 0.1599], ["Si", 0.3333, 0.0, 0.1599], ["Si", 0.1667, 0.1667, 0.1599], ["Si", 0.3333, 0.5, 0.1599], ["Si", 0.5, 0.8333, 0.1599], ["Si", 0.5, 0.3333, 0.1599], ["Si", 0.6667, 0.6667, 0.1599], ["Si", 0.8333, 0.0, 0.1599], ["Si", 0.6667, 0.1667, 0.1599], ["Si", 0.8333, 0.5, 0.1599], ["Si", 0.0, 0.8333, 0.1599], ["Si", 0.0, 0.3333, 0.1599], ["C", 1.0, 0.5, 0.1731], ["C", 0.1667, 0.8333, 0.1731], ["C", 0.0, 0.0, 0.1731], ["C", 0.1667, 0.3333, 0.1731], ["C", 0.3333, 0.6667, 0.1731], ["C", 0.3333, 0.1667, 0.1731], ["C", 0.5, 0.5, 0.1731], ["C", 0.6667, 0.8333, 0.1731], ["C", 0.5, 1.0, 0.1731], ["C", 0.6667, 0.3333, 0.1731], ["C", 0.8333, 0.6667, 0.1731], ["C", 0.8333, 0.1667, 0.1731], ["Si", 1.0, 0.5, 0.2132], ["Si", 0.1667, 0.8333, 0.2132], ["Si", 0.0, 0.0, 0.2132], ["Si", 0.1667, 0.3333, 0.2132], ["Si", 0.3333, 0.6667, 0.2132], ["Si", 0.3333, 0.1667, 0.2132], ["Si", 0.5, 0.5, 0.2132], ["Si", 0.6667, 0.8333, 0.2132], ["Si", 0.5, 1.0, 0.2132], ["Si", 0.6667, 0.3333, 0.2132], ["Si", 0.8333, 0.6667, 0.2132], ["Si", 0.8333, 0.1667, 0.2132], ["C", 0.1667, 0.6667, 0.2266], ["C", 0.3333, 0.0, 0.2266], ["C", 0.1667, 0.1667, 0.2266], ["C", 0.3333, 0.5, 0.2266], ["C", 0.5, 0.8333, 0.2266], ["C", 0.5, 0.3333, 0.2266], ["C", 0.6667, 0.6667, 0.2266], ["C", 0.8333, 0.0, 0.2266], ["C", 0.6667, 0.1667, 0.2266], ["C", 0.8333, 0.5, 0.2266], ["C", 0.0, 0.8333, 0.2266], ["C", 0.0, 0.3333, 0.2266], ["H", 0.1667, 0.6667, 0.2492], ["H", 0.3333, 0.0, 0.2492], ["H", 0.1667, 0.1667, 0.2492], ["H", 0.3333, 0.5, 0.2492], ["H", 0.5, 0.8333, 0.2492], ["H", 0.5, 0.3333, 0.2492], ["H", 0.6667, 0.6667, 0.2492], ["H", 0.8333, 0.0, 0.2492], ["H", 0.6667, 0.1667, 0.2492], ["H", 0.8333, 0.5, 0.2492], ["H", 0.0, 0.8333, 0.2492], ["H", 0.0, 0.3333, 0.2492], ["O", 0.7422, 0.8711, 0.7657], ["O", 0.3381, 0.1568, 0.6142], ["O", 0.2981, 0.9703, 0.9287], ["Si", 0.9267, 0.5775, 0.7611], ["O", 0.5075, 0.0677, 0.8092], ["O", 0.8283, 0.6707, 0.9658], ["O", 0.3779, 0.803, 0.6727], ["O", 0.1242, 0.0894, 0.9219], ["Si", 0.5094, 0.5361, 0.8867], ["O", 0.9831, 0.1425, 0.7646], ["Ta", 0.6424, 0.7209, 0.9383], ["O", 0.8124, 0.8938, 0.9222], ["Si", 0.6724, 0.149, 0.8221], ["O", 0.3169, 0.1686, 0.9645], ["Si", 0.3314, 0.0181, 0.6302], ["O", 0.0056, 0.4764, 0.9674], ["Si", 0.2609, 0.4968, 0.8223], ["O", 0.0334, 0.7432, 0.7512], ["O", 0.6236, 0.5735, 0.9116], ["Ta", 0.0004, 0.4749, 0.6945], ["O", 0.681, 0.9489, 0.661], ["O", 0.0057, 0.9224, 0.7836], ["O", 0.7242, 0.3219, 0.8191], ["O", 0.2255, 0.3624, 0.7434], ["O", 0.5259, 0.9778, 0.903], ["O", 0.3319, 0.7104, 0.9647], ["Ta", 0.1971, 0.5141, 0.7537], ["O", 0.7755, 0.1037, 0.8049], ["O", 0.8048, 0.7083, 0.7147], ["O", 0.2018, 0.5897, 0.7105], ["O", 0.3456, 0.4929, 0.898], ["O", 0.5203, 0.6471, 0.666], ["Ta", 0.8889, 0.011, 0.7952], ["Si", 0.117, 0.9122, 0.7624], ["Si", 0.6698, 0.5029, 0.6264], ["O", 0.9035, 0.5668, 0.7949], ["O", 0.2425, 0.34, 0.8271], ["O", 0.7587, 0.4821, 0.749], ["Si", 0.1928, 0.1734, 0.8334], ["O", 0.8151, 0.6446, 0.6134], ["O", 0.5602, 0.5835, 0.7427], ["O", 0.1818, 0.1765, 0.6958], ["O", 0.0219, 0.0862, 0.8266], ["O", 0.4843, 0.4013, 0.8669], ["Ta", 0.3654, 0.7906, 0.712], ["Ta", 0.0456, 0.1694, 0.7253], ["O", 0.176, 0.4984, 0.7939], ["Si", 0.6123, 0.1252, 0.8848], ["O", 0.5752, 0.6714, 0.8647], ["Ta", 0.3103, 0.109, 0.703], ["O", 0.2428, 0.7009, 0.9083], ["O", 0.906, 0.5433, 0.9272], ["Si", 0.9974, 0.3112, 0.6312], ["Si", 0.3988, 0.2357, 0.8786], ["O", 0.5074, 0.7541, 0.9232], ["O", 0.6645, 0.3565, 0.6145], ["Si", 0.3881, 0.0963, 0.7936], ["O", 0.6845, 0.1118, 0.8553], ["Si", 0.9657, 0.6899, 0.9453], ["O", 0.4652, 0.2789, 0.7182], ["O", 0.7022, 0.3388, 0.9635], ["O", 0.1447, 0.3334, 0.6148], ["O", 0.2712, 0.9507, 0.7768], ["Ta", 0.5625, 0.416, 0.7513], ["Ta", 0.8563, 0.9819, 0.6436], ["O", 0.5626, 0.8435, 0.7164], ["O", 0.0425, 0.6798, 0.682], ["O", 0.3508, 0.7009, 0.7519], ["O", 0.7495, 0.832, 0.818], ["O", 0.8225, 0.4589, 0.6973], ["O", 0.5036, 0.9914, 0.9641], ["O", 0.9778, 0.4445, 0.6136], ["O", 0.9887, 0.9823, 0.9665], ["O", 0.1995, 0.5355, 0.8512], ["Si", 0.9755, 0.9498, 0.9324], ["O", 0.4933, 0.162, 0.8712], ["O", 0.3951, 0.2444, 0.9127], ["O", 0.3367, 0.9475, 0.7176], ["O", 0.978, 0.1697, 0.655], ["O", 0.2363, 0.1576, 0.8657], ["O", 0.6233, 0.4977, 0.7948], ["O", 0.5239, 0.552, 0.9647], ["O", 0.8862, 0.8395, 0.6637], ["O", 0.4326, 0.6022, 0.8156], ["O", 0.8737, 0.9886, 0.717], ["O", 0.6754, 0.8451, 0.9697], ["O", 0.107, 0.77, 0.9666], ["O", 0.1906, 0.8712, 0.6169], ["Ta", 0.8547, 0.348, 0.9387], ["Ta", 0.8587, 0.6626, 0.6805], ["O", 0.7295, 0.2441, 0.9069], ["O", 0.8491, 0.1934, 0.9638], ["O", 0.4679, 0.237, 0.7729], ["O", 0.7522, 0.5757, 0.8393], ["O", 0.9798, 0.9884, 0.6132], ["Ta", 0.7079, 0.8077, 0.7298], ["Si", 0.2812, 0.1124, 0.9322], ["Si", 0.752, 0.4813, 0.8125], ["O", 0.8508, 0.1683, 0.6143], ["O", 0.9958, 0.8144, 0.9231], ["O", 0.6773, 0.8453, 0.6149], ["O", 0.5265, 0.5026, 0.6142], ["O", 0.3317, 0.0541, 0.6644], ["O", 0.0035, 0.4911, 0.7485], ["Ta", 0.1919, 0.5261, 0.8921], ["O", 0.3665, 0.681, 0.6161], ["O", 0.1565, 0.0284, 0.7359], ["O", 0.2915, 0.129, 0.8152], ["O", 0.0316, 0.3892, 0.9113], ["Ta", 0.6236, 0.6481, 0.8274], ["Ta", 0.3992, 0.8619, 0.9329], ["Ta", 0.5073, 0.7781, 0.6466], ["O", 0.4704, 0.002, 0.6173], ["O", 0.018, 0.4097, 0.6603], ["O", 0.9879, 0.2966, 0.7124], ["O", 0.6943, 0.5237, 0.6597]]}, "definitions": "The barrier for holes is the channel's valence edge less the insulator's, and that for electrons is the insulator's conduction edge less the channel's. By our own rule, the glass's valence edge passes over one filled level for every 20 anions, which in oxides usually puts it 0.2 to 0.7 eV under the highest, and with nitrogen can put it further. Its conduction edge passes over up to as many empty levels that are spread over fewer than ten atoms.", "run_times": ["r²SCAN and HSE06 on the channel's crystal (8 atoms): 8 s on 16 vCPUs (Intel Xeon).", "melt, quench and vibrations of the glass with PET-MAD, 6 runs (104 atoms): 1,718 to 2,191 s each on 4 vCPUs (AMD EPYC).", "r²SCAN relaxation of the glass in the DFT code, 6 runs (104 atoms): 182 to 539 s each on 16 vCPUs (AMD EPYC, Intel Xeon).", "levels of the glass in the DFT code, once with HSE06 and twice with dielectric-dependent PBE0, 6 runs (104 atoms): 229 to 577 s each on 16 vCPUs (AMD EPYC, Intel Xeon).", "melt and quench of the insulator on the channel with PET-MAD, 10 runs (284 atoms): 776 to 1,643 s each on 16 vCPUs (AMD EPYC).", "r²SCAN relaxation of the stack in the DFT code, 10 runs (380 atoms): 164 to 353 s each on 16 vCPUs (AMD EPYC, Intel Xeon)."]}